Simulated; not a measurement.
{"formula": "La2Cu2O5", "space_group": "Pbam", "property": "surface energy and band edges", "of": {"face": "(1 1 1)", "termination": "O (out of LaCuO), with La at 1.04 Å, Cu at 1.18 Å, O at 1.28 Å, O at 1.43 Å, LaCu (out of LaCuO) at 1.85 Å and O at 2.06 Å beneath it as cut"}, "method": {"name": "r²SCAN on a slab", "program": "dft", "known_error": "Magnets with a gap are untested, and on ten faces of other crystals ionisation energies were on average 0.8 eV too low in r²SCAN and 0.4 eV off in HSE06, and up to 1.7 and 1.1 too low."}, "notes": ["The slab was started in the crystal's magnetic order, and no other was tried at the face.", "The band edges are the crystal's own, and leave out the face's states in the gap.", "The moments are sizes, for each element's outermost atoms, however deep those lie. Each is within a sphere whose radius is about 0.4 of its atom's shortest bond, so a change in that bond at the face changes the value by that alone.", "The cut isn't flat, but goes round some atoms.", "The cut breaks 24.5 La–O (2.44 to 2.91 Å) and 8.2 Cu–O (1.94 to 2.26 Å) bonds per nm², for the two new faces together.", "The slab's atoms weren't shaken in DFT, so any distortion that orders the orbitals at the face may have been missed. In our tests with a U on six faces whose ions have a choice of orbitals, shaking lowered two surface energies, by 12 and 23%.", "The slab is bare and stoichiometric. A learned potential (PET-OMat) chose its cut and starting positions, from which r²SCAN relaxed it, with its middle held. A reconstruction may have been missed.", "The remaining notes are on the crystal's structure and ground state.", "r²SCAN can choose the wrong magnetic order, or give one to a crystal that really has none."], "caution": "Some of these results are doubtful; see the notes after them.", "structure": {"cell": {"a": 5.472, "b": 10.504, "c": 3.883}, "sites": [["La", "4g", 0.193, 0.1382, 0], ["Cu", "4h", 0.2056, 0.3945, 0.5], ["O", "2b", 0, 0, 0.5], ["O", "4g", 0.2135, 0.3964, 0], ["O", "4h", 0.0768, 0.7113, 0.5]], "relaxed_in": "r²SCAN", "starting_structure": "a measured one from the Crystallography Open Database", "slab": {"atoms": 216, "thickness_A": 18.2, "surface_cell": {"a": 11.84, "b": 13.42, "gamma": 112.1}}}, "values": {"surface_energy_J_per_m2": 1.1, "ionisation_energy_eV": 4.86, "electron_affinity_eV": 3.99, "gap_at_face_eV": 0.67, "empty_surface_states_below_conduction_bottom_eV": 0.2, "tensile_surface_stress_averaged_over_directions_N_per_m": 1.2, "outer_atoms_move_out_from_slab_middle_A": {"O": -0.52}, "moment_within_spheres_of_topmost_atoms_μB": {"Cu": 0.53}, "their_moment_within_spheres_in_the_crystal_μB": {"Cu": 0.51}}, "ground_state": {"method": "r²SCAN", "program": "dft", "energy_above_hull_meV_per_atom": 13, "magnetic_order": "antiferromagnetic"}, "notes_on_the_results": {"notes": ["HSE06 wasn't run on this slab, and so gives no band edges, but it gives the crystal a gap of 3.08 eV.", "The surface stress isn't converged with thickness: a thinner slab gives 1.5 N/m.", "The remaining notes are on the crystal's structure and ground state.", "Without a U, the gap in r²SCAN of a compound with moments on an open d shell can be several times too narrow."]}, "run_times": {"this_property": ["The learned potential PET-OMat, first guess at the structure, which DFT may not use (36 atoms): 10 s on 4 vCPUs (AMD EPYC).", "The learned potential PET-OMat, screening and relaxations of candidate slabs, 6 runs: from 4 s (at most 96 atoms) to 6.8 min (at most 200 atoms, 8 faces) on 16 vCPUs (AMD EPYC), summing to 19 min.", "r²SCAN relaxation in a fixed cell, 5 runs (spin-polarised, cell with vacuum): from 2.8 min (36 atoms, 15 k-points, 7 steps) to 1.8 h (108 atoms, 20 k-points, 3 steps) on 16 vCPUs (AMD EPYC), summing to 3.7 h.", "r²SCAN relaxation in a fixed cell, 4 runs (spin-polarised, cell with vacuum): from 44 min (144 atoms, 4 k-points, 10 steps) to 7.7 h (180 atoms, 20 k-points, 6 steps) on 32 vCPUs (AMD EPYC), summing to 14 h.", "r²SCAN single point, 10 runs (spin-polarised): from 28 s (36 atoms, 9 k-points, cell with vacuum) to 11 min (108 atoms, 12 k-points, cell with vacuum) on 16 vCPUs, summing to 46 min.", "r²SCAN single point, 5 runs (spin-polarised, cell with vacuum): from 11 min (108 atoms, 35 k-points) to 2.4 h (216 atoms, 9 k-points) on 32 vCPUs, summing to 3.8 h.", "r²SCAN single point with band energies, 2 runs (spin-polarised): 37 s (36 atoms, 54 k-points, bands at 1 k-point) and 10 min (72 atoms, 24 k-points, bands at 22 k-points, cell with vacuum) on 16 vCPUs.", "r²SCAN single point with band energies (36 atoms, 16 k-points, bands at 1 k-point, spin-polarised): 38 s on 4 vCPUs (AMD EPYC).", "r²SCAN single point with band energies, 2 runs (bands at 14 k-points, spin-polarised, cell with vacuum): 33 min (180 atoms, 12 k-points) and 1.8 h (216 atoms, 9 k-points) on 32 vCPUs.", "HSE06 single point with band energies (36 atoms, 16 k-points, bands at 6 k-points, spin-polarised): 6.0 min on 32 vCPUs (AMD EPYC).", "HSE06 single point (36 atoms, 9 k-points, spin-polarised, cell with vacuum): 2.3 h on 16 vCPUs (AMD EPYC).", "HSE06 single point (108 atoms, 6 k-points, spin-polarised, cell with vacuum): 4.7 h on 32 vCPUs (AMD EPYC).", "HSE06 single point, with its SCF unconverged (108 atoms, 6 k-points, spin-polarised, cell with vacuum): 46 min on 32 vCPUs (Intel Xeon).", "HSE06 single point, out of memory (108 atoms, 6 k-points, spin-polarised, cell with vacuum): 55 s on 16 vCPUs (AMD EPYC).", "Together these used 929 vCPU-hours.", "These runs were for 4 cuts of its faces together."]}}